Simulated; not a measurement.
{"formula": "BiMn2O5", "space_group": "Pbam", "property": "the elastic constants, and the bulk, shear and Young's moduli", "method": {"name": "small strains, starting from the crystal as relaxed in LAK", "program": "VASP 6.6.1", "run_in": "LAK", "as_run": ["VASP strained the relaxed crystal, in LAK."], "by_quantity": ["bulk modulus: LAK, Hill's mean"], "in_general": "The cell is strained slightly along each independent direction, its atoms are relaxed, and the elastic constants are read from the stresses, in the ground state's own method and magnetic order. The moduli are Hill's means for a dense polycrystal at 0 K. They say how a perfect crystal gives at first, and nothing of when it yields or breaks. Our DFT code, VASP or ABINIT gives the forces and stresses, and our own scripts fit the constants to them. Outside our DFT code they also relax the atoms, and they correct VASP's stress for its cutoff."}, "notes": ["VASP strained the relaxed crystal, in LAK."], "values": {"bulk_modulus_in_GPa": 138, "shear_modulus_in_GPa": 72, "Young's_modulus_in_GPa": 184}, "structure": {"cell": {"a": 7.702, "b": 8.616, "c": 5.814}, "sites": [["Bi", "4g", 0.1635, 0.3354, 0], ["Mn", "4e", 0, 0, 0.2606], ["Mn", "4h", 0.0946, 0.6487, 0.5], ["O", "4f", 0, 0.5, 0.2875], ["O", "4g", 0.1517, 0.0553, 0], ["O", "4h", 0.1438, 0.0728, 0.5], ["O", "8i", 0.1118, 0.8004, 0.2547]], "relaxed_in": "LAK", "starting_structure": "a measured one from the Crystallography Open Database"}, "notes_on_the_results": {"notes": ["Elastic constants in GPa (atoms relaxed under strains of about 1%, x along a and y in the plane of a and b): C₁₁ = 158, C₁₂ = 102, C₁₃ = 78.5, C₂₂ = 292, C₂₃ = 113, C₃₃ = 273, C₄₄ = 80.0, C₅₅ = 76.6, C₆₆ = 69.4.", "A polycrystal, by Hill's mean: bulk modulus 138 GPa, shear modulus 72.1 GPa, Young's modulus 184 GPa, Poisson's ratio 0.28."]}, "run_times": {"this_calculation": ["The learned potential PET-OMat, finite-difference Hessian to precondition DFT's relaxation, 7 runs (32 atoms): 12 to 17 s each on 4 vCPUs (Intel Xeon), summing to 1.8 min.", "VASP, LAK relaxation in a fixed cell for the elastic constants, 7 runs (32 atoms, 48 k-points, spin-polarised): from 42 min (7 steps) to 1.8 h (14 steps) on 32 vCPUs, summing to 7.1 h.", "Together these used 227 vCPU-hours."]}}